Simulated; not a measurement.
{"formula": "HoSeF", "space_group": "Pnma", "property": "band gap", "method": {"name": "HSE06, without phonons or spin–orbit coupling", "program": "our DFT code", "known_error": "In our tests on six semiconductors with 4f electrons in the core, HSE06's gap was narrower than the measured one, mostly an edge of absorption, by 0.35 eV on average and by up to 0.6."}, "notes": ["Real 4f levels can lie within the gap, and absorb light below it.", "Coordinates of k are in the reciprocal axes of the conventional cell.", "The remaining notes are on the crystal's structure and ground state.", "Ho is calculated as trivalent, with its 4f electrons held in the core, so their moment and levels are left out. Its PAW file is pslibrary's, regenerated with an added f projector that was set by agreement with VASP."], "caution": "The crystal's structure or ground state is in some doubt; see the notes after the results.", "structure": {"cell": {"a": 9.878, "b": 4.067, "c": 6.273}, "sites": [["Ho", "4c", 0.0781, 0.25, 0.2326], ["Se", "4c", 0.3339, 0.25, 0.0343], ["F", "4c", 0.4673, 0.25, 0.5913]], "relaxed_in": "r²SCAN", "starting_structure": "a calculated one from the Materials Project"}, "values": {"band_gap_eV": 3.8, "gap_type": "indirect", "valence_top_at": "Γ", "conduction_bottom_at": "zone-boundary point k = (0, 0.5, 0.5)", "least_direct_gap_eV": 4.19, "least_direct_gap_at": "Γ"}, "ground_state": {"method": "r²SCAN", "program": "our DFT code", "energy_above_hull_meV_per_atom": 0, "band_gap_eV": 3.26, "magnetic_order_without_4f_moments": "none"}, "notes_on_the_results": {"notes": ["The remaining notes are on the crystal's structure and ground state.", "Learned potentials relaxed some other structures of this formula and put them higher, and DFT didn't calculate them, so one may still be lower."]}, "run_times": {"this_property": ["Our DFT code, HSE06 single point with band energies (12 atoms, 30 k-points, bands at 6 k-points): 91 s on 16 vCPUs (AMD EPYC)."]}}